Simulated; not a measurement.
{"what": "The passage of one Nb atom through monolayer 1H-MoTe₂ with one Te vacancy in the upper face.", "series": ["Metals through monolayer 1H-MoTe₂ with one Te vacancy in the upper face (the metal changes)", "Nb through openings in monolayer 1H-MoTe₂ (the opening changes)", "Nb through sheets with one chalcogen vacancy in the upper face (the sheet changes)"], "method": "Plane-wave PAW DFT in our DFT code, with a smooth cutoff about 450 eV, Gaussian smearing of 0.01 eV, a dipole correction and a search for lower electronic states at each minimum and top. Structures, and every value that names no other method, are from r²SCAN+rVV10 on Γ alone, at its own lattice constant. The values of HSE06+rVV10, rev-vdW-DF2, RPBE are single points at those structures, and not their own minima or saddles. HSE06's rVV10 has our DFT code's own fitted damping. RPBE has no dispersion. Each value under energies includes the change that r²SCAN+rVV10 gave on a Γ-centred 3×3 k-mesh. The periodic cell is neutral, with one guest, and the sheet free-standing, with no substrate, metal film or field. Energies are static, with no zero-point or thermal terms, and with collinear spin and no spin–orbit coupling.", "search": "The learned potential PET-MAD-S 1.6 proposed the structures: it dropped the atom on up to ten spots of each face (or of one, where they're alike) and put it at 16 random places in the sheet, all within 2.6 Å of the defect's middle, and relaxed 15 ways through, of which 1 had its minima relaxed in DFT. The minima and tops given here were then relaxed in r²SCAN+rVV10, with every atom free and the cell fixed, the tops by a climbing elastic band. The atom was also dropped into the widest channel, and straight over the potential's best landing, in r²SCAN+rVV10 itself. The path is the lowest over all those hops, which may be joined through copies by symmetry. Hops that looked far lower than the highest weren't climbed. No path was tried on which the atom stays behind in place of one of the sheet's, so a lower route may exist.", "lab_check": "The barriers are unchecked, as we found no measured one for a metal's passage through a known opening. Against related measurements, mostly on supported sheets or bulk crystals, r²SCAN+rVV10 missed two of our marks. Taking a top under the free atom's energy plus 0.3 eV as passable, it gave 4 of 5 reported outcomes (3 of them inferred with DFT's help), but not the only one that was blocked, Au at bilayer silica. For K on graphene it gave a binding 46% (0.46 eV) stronger, and a height just over 7% lower, than those on graphite, against marks of 25% and 7%. It met our marks on 6 bond lengths in graphene's holes (1.2% off on average; 4 are EXAFS fits of N-doped carbon powders) and on adatoms' sites and magnetism (5 of 6 right, but not Co's site).", "known_errors": "The search can miss a lower path or minimum. A second one, with other random starts and twice the effort, moved 5 of 58 random cases' barriers by over 0.1 eV: one down by 0.4 eV (53%), and four up by 8 to 14%. Another learned potential led DFT to a barrier over 0.1 eV lower in 2 of 27 (by 4 to 5%), and to such a deeper minimum in 1 of 28 (by 7% of its binding). Cells about twice as large moved 10 barriers by 0.05 eV on average (1.5% of their mean, but 45% of the smallest), and their binding energies by up to 7%, though the cases that depend most on the k-mesh weren't among them. In 4 cases VASP, on the same structures, differed by up to 0.02 eV in the barrier (at most 8%) and up to 0.13 eV in the binding energy (29% of that one).", "definitions": "A minimum counts if the guest has pulled none of the sheet's atoms from its place and lies within 3.4 Å of the defect's axis, or else only where no other was found. A landing is the lowest such one that an atom dropped from that side relaxed into, which can lie within the sheet, or at which the proposed paths stopped at over 2.3 Å from the middle on that side, if the way from there has the same top. A barrier is the path's top over that landing, so it leaves out the energy to get away again afterwards. The binding energy is the free atom's and the empty sheet's, less that of the deepest minimum that counts, which needn't lie on the path. A height is over the sheet's middle plane, as that lies about the atom. The solid metal is bcc Nb.", "doubts": ["Some of these results are doubtful; see the notes after them."], "empty_sheet": {"cell": "Mo21Te41", "unstrained_lattice_constant_A": 3.54, "faces_are_alike": false, "widest_straight_channel_radius_to_the_nuclei_A": 1.93, "cell_moment_muB": {"r²SCAN+rVV10": 0.0, "HSE06+rVV10": 0.0, "rev-vdW-DF2": 0.0, "RPBE": 0.0}, "highest_filled_and_lowest_empty_level_from_the_upper_vacuum_eV": {"r²SCAN+rVV10": [-5.1, -4.12], "HSE06+rVV10": [-5.35, -3.97]}, "about": "This is the lowest form that was found from starts near the plain cut. One whose atoms have hopped to other sites could be lower.", "largest_move_as_the_opening_relaxed_A": 0.22}, "free_atom_moment_muB": {"r²SCAN+rVV10": 5.0, "HSE06+rVV10": 5.0, "rev-vdW-DF2": 5.0, "RPBE": 5.0}, "outcome": "On the way from below the atom meets a trap, out of which it has to climb about 2.3 eV in r²SCAN+rVV10, more than the barrier from that side. A negative barrier means that those single points put the top's structure under the landing's, so that they show no barrier at that structure. In r²SCAN+rVV10 the cell's moment is 1 μB at the upper landing and 3 at the top, so the barrier assumes that the spin changes freely on the way. In r²SCAN+rVV10 the opening holds the atom 4.0 eV more tightly than the perfect sheet does, so getting away costs more than passing.", "energies": {"barrier_from_above_eV": {"r²SCAN+rVV10": 3.66, "HSE06+rVV10": 3.34, "rev-vdW-DF2": 4.33, "RPBE": 3.86}, "barrier_from_below_eV": {"r²SCAN+rVV10": 0.06, "HSE06+rVV10": -0.13, "rev-vdW-DF2": 0.31, "RPBE": 0.24}, "binding_energy_eV": {"r²SCAN+rVV10": 6.13, "HSE06+rVV10": 6.57, "rev-vdW-DF2": 6.5, "RPBE": 5.44}, "top_over_the_free_atom_eV": {"r²SCAN+rVV10": -2.33, "HSE06+rVV10": -2.99, "rev-vdW-DF2": -2.09, "RPBE": -1.48}, "top_over_the_deepest_minimum_eV": {"r²SCAN+rVV10": 3.8, "HSE06+rVV10": 3.58, "rev-vdW-DF2": 4.41, "RPBE": 3.96}, "deepest_minimum_over_the_solid_metal_eV": {"r²SCAN+rVV10": 0.63}, "top_over_the_solid_metal_eV": {"r²SCAN+rVV10": 4.43}, "deepest_minimum_over_an_adatom_on_the_perfect_sheet_eV": {"r²SCAN+rVV10": -3.97, "HSE06+rVV10": -4.26, "rev-vdW-DF2": -4.1, "RPBE": -3.74}, "top_over_an_adatom_on_the_perfect_sheet_eV": {"r²SCAN+rVV10": -0.17, "HSE06+rVV10": -0.68, "rev-vdW-DF2": 0.31, "RPBE": 0.22}}, "agreement": {"barrier_from_above": "The 4 functionals span 0.99 eV (27% of r²SCAN+rVV10's value), and agree on the sign.", "binding_energy": "The 4 functionals span 1.13 eV (18% of r²SCAN+rVV10's value), and agree on the sign.", "top_over_the_free_atom": "The 4 functionals span 1.51 eV (65% of r²SCAN+rVV10's value), and agree on the sign."}, "rates": {"about": "log₁₀ of the passages a second of an atom at the upper landing, by Arrhenius's law with an assumed, and not calculated, attempt frequency of 10¹³ per second. It leaves out getting away on the far side, and the atom's leaving by easier ways.", "at_100_C": {"r²SCAN+rVV10": -36.4, "HSE06+rVV10": -32.1, "rev-vdW-DF2": -45.5, "RPBE": -39.1, "spread_in_decades": 13.4}, "at_400_C": {"r²SCAN+rVV10": -14.4, "HSE06+rVV10": -12.0, "rev-vdW-DF2": -19.4, "RPBE": -15.9, "spread_in_decades": 7.4}}, "landing_from_above": {"height_A": 1.85, "nearest_neighbours_A": {"Mo": [2.55, 2.55, 2.58]}, "guest_hirshfeld_moment_muB": 0.16, "guest_bader_charge_e": 0.74, "largest_move_of_a_sheet_atom_A": 0.26, "cell_moment_muB": {"r²SCAN+rVV10": 1.0, "HSE06+rVV10": 1.0, "rev-vdW-DF2": 1.0, "RPBE": 1.0}, "highest_filled_and_lowest_empty_level_from_the_upper_vacuum_eV": {"r²SCAN+rVV10": [-4.41, -3.86], "HSE06+rVV10": [-4.77, -3.75]}}, "landing_from_below": {"height_A": -3.31, "nearest_neighbours_A": {"Te": [2.68, 2.71, 2.72], "Mo": [3.24]}, "guest_hirshfeld_moment_muB": 2.83, "guest_bader_charge_e": 0.75, "largest_move_of_a_sheet_atom_A": 0.29, "cell_moment_muB": {"r²SCAN+rVV10": 5.0, "HSE06+rVV10": 5.0, "rev-vdW-DF2": 5.0, "RPBE": 5.0}, "highest_filled_and_lowest_empty_level_from_the_upper_vacuum_eV": {"r²SCAN+rVV10": [-4.7, -4.15], "HSE06+rVV10": [-4.97, -4.03]}}, "deepest_minimum": {"height_A": 1.14, "nearest_neighbours_A": {"Mo": [2.55, 2.56, 2.8], "Te": [2.83, 3.07, 3.08]}, "guest_hirshfeld_moment_muB": 0.04, "guest_bader_charge_e": 0.86, "largest_move_of_a_sheet_atom_A": 0.52, "cell_moment_muB": {"r²SCAN+rVV10": 1.0, "HSE06+rVV10": 1.0, "rev-vdW-DF2": 1.0, "RPBE": 1.0}, "highest_filled_and_lowest_empty_level_from_the_upper_vacuum_eV": {"r²SCAN+rVV10": [-4.65, -4.09], "HSE06+rVV10": [-5.0, -3.97]}}, "top_of_the_path": {"height_A": -3.27, "nearest_neighbours_A": {"Te": [2.71, 2.74, 2.74], "Mo": [3.17]}, "guest_hirshfeld_moment_muB": 2.65, "guest_bader_charge_e": 0.8, "largest_move_of_a_sheet_atom_A": 0.94, "cell_moment_muB": {"r²SCAN+rVV10": 3.0, "HSE06+rVV10": 3.0, "rev-vdW-DF2": 3.0, "RPBE": 3.0}, "highest_filled_and_lowest_empty_level_from_the_upper_vacuum_eV": {"r²SCAN+rVV10": [-4.68, -4.18], "HSE06+rVV10": [-4.94, -4.14]}, "energy_of_bending_the_sheet_alone_eV": 1.03}, "path": {"about": "From above to below, in r²SCAN+rVV10, without the finer mesh. Energies count from the landing from above, and the images' include the smearing's entropy.", "steps": [{"minimum_eV": 0.0, "height_A": 1.85, "nearest_neighbours_A": {"Mo": [2.55, 2.55, 2.58]}}, {"hop": "climbed", "top_eV": 1.53, "images_height_A": [1.85, 1.82, 1.79, 1.58, 1.12, 0.73, 0.39, 0.13], "images_eV": [0.0, 0.2, 1.05, 1.53, 0.81, 0.64, 0.49, 0.23], "images_cell_moment_muB": [1.0, 1.0, 1.0, 1.0, 1.0, 1.0, 1.0, 1.0]}, {"minimum_eV": 0.23, "height_A": 0.13, "nearest_neighbours_A": {"Mo": [2.68, 2.68, 2.74], "Te": [2.7, 2.73, 2.95, 2.96, 3.1]}}, {"hop": "climbed", "top_eV": 2.14, "images_height_A": [0.13, -0.74, -0.88, -0.99, -0.79, -0.11, -0.06, -0.04, -0.1], "images_eV": [0.24, 1.39, 2.14, 2.06, 1.93, 0.63, 1.26, 1.66, 0.24], "images_cell_moment_muB": [1.0, 1.0, 1.0, 1.0, 1.0, 1.0, 1.0, 1.0, 1.0], "its_dips_relaxed": [{"minimum_eV": 0.51, "height_A": 0.0, "nearest_neighbours_A": {"Mo": [2.6, 3.03, 3.18], "Te": [2.66, 2.66, 2.8, 2.89, 2.89]}}]}, {"minimum_eV": 0.24, "height_A": -0.1, "nearest_neighbours_A": {"Mo": [2.68, 2.69, 2.74], "Te": [2.7, 2.73, 2.95, 2.96, 3.1]}}, {"hop": "climbed", "top_eV": 1.39, "images_height_A": [-0.1, -0.42, -0.53, -0.48, -0.72, -1.01, -1.22], "images_eV": [0.24, 0.62, 0.95, 1.39, 1.23, 0.33, -0.11], "images_cell_moment_muB": [1.0, 1.0, 1.0, 1.0, 1.0, 1.0, 1.0]}, {"minimum_eV": -0.11, "height_A": -1.22, "nearest_neighbours_A": {"Mo": [2.56, 2.56, 2.81], "Te": [2.83, 3.06, 3.08]}}, {"hop": "climbed", "top_eV": 3.65, "images_height_A": [-1.22, -1.37, -1.84, -2.39, -3.27, -3.31], "images_eV": [-0.11, 0.41, 2.05, 2.79, 3.67, 3.62], "images_cell_moment_muB": [1.0, 1.0, 1.0, 5.0, 5.0, 5.0]}, {"minimum_eV": 3.62, "height_A": -3.31, "nearest_neighbours_A": {"Te": [2.68, 2.71, 2.72], "Mo": [3.24]}}], "crosses_this_far_from_the_axis_A": 1.9}, "structures": {"about": "Cartesian positions in Å, from r²SCAN+rVV10, of the guest and of 24 of the sheet's atoms about its way.", "cell": [[15.928, 3.065, 0.0], [-10.619, 12.261, 0.0], [0.0, 0.0, 18.0]], "empty": ["Mo -1.62 0.94 -0.09", "Te 0.00 0.00 -2.02", "Te -1.71 2.95 1.76", "Te -1.78 3.03 -1.82", "Mo 3.49 -2.02 -0.03", "Mo 1.62 0.93 -0.09", "Te 3.41 0.00 1.76", "Te 3.51 0.03 -1.82", "Mo 0.00 4.03 -0.03", "Te 1.71 2.94 1.76", "Te 1.78 3.02 -1.81", "Mo 5.28 1.02 0.01", "Mo -1.76 -5.09 0.01", "Te -0.01 -6.11 1.82", "Te 0.00 -6.14 -1.76", "Mo -3.49 -2.02 -0.03", "Te -1.70 -2.95 1.76", "Te -1.73 -3.06 -1.82", "Te -3.40 0.01 1.76", "Te -3.51 0.03 -1.81", "Mo 1.75 -5.08 0.02", "Mo -0.01 -1.87 -0.09", "Te 1.69 -2.94 1.76", "Te 1.72 -3.06 -1.81"], "landing_from_above": ["Nb 0.00 0.00 1.63", "Mo -1.64 0.94 -0.13", "Te -0.04 0.02 -2.12", "Te -1.66 2.95 1.76", "Te -1.76 3.10 -1.83", "Mo 3.71 -2.15 0.00", "Mo 1.54 1.01 -0.13", "Te 3.36 -0.03 1.72", "Te 3.51 -0.06 -1.77", "Mo 0.03 4.11 -0.04", "Te 1.71 2.99 1.75", "Te 1.77 3.13 -1.87", "Mo 5.26 1.03 0.02", "Mo -1.74 -5.07 0.00", "Te 0.00 -6.09 1.83", "Te 0.02 -6.11 -1.78", "Mo -3.57 -2.06 -0.04", "Te -1.74 -2.95 1.75", "Te -1.84 -3.08 -1.87", "Te -3.41 -0.02 1.75", "Te -3.58 -0.02 -1.83", "Mo 1.74 -5.07 0.02", "Mo -0.10 -1.84 -0.14", "Te 1.70 -2.89 1.72", "Te 1.80 -3.02 -1.78"], "landing_from_below": ["Nb 0.03 -2.00 -3.45", "Mo -1.80 1.05 -0.09", "Te 0.00 0.09 -1.77", "Te -1.73 2.99 1.80", "Te -1.80 3.10 -1.84", "Mo 3.54 -2.01 -0.04", "Mo 1.80 1.10 -0.11", "Te 3.45 0.01 1.76", "Te 3.57 0.01 -1.85", "Mo 0.00 4.02 -0.01", "Te 1.72 3.00 1.81", "Te 1.80 3.13 -1.86", "Mo 5.30 0.99 0.01", "Mo -1.78 -5.11 -0.01", "Te -0.01 -6.10 1.80", "Te 0.00 -6.16 -1.78", "Mo -3.52 -2.00 -0.04", "Te -1.72 -2.98 1.71", "Te -1.91 -3.16 -1.94", "Te -3.45 -0.01 1.79", "Te -3.57 0.02 -1.85", "Mo 1.78 -5.13 0.00", "Mo -0.02 -2.13 -0.22", "Te 1.70 -2.98 1.70", "Te 1.91 -3.17 -1.89"], "deepest_minimum": ["Nb 0.45 -0.26 1.16", "Mo -1.76 1.02 0.00", "Te 0.10 -0.06 -1.64", "Te -1.68 2.99 1.83", "Te -1.76 3.04 -1.82", "Mo 3.50 -2.03 0.00", "Mo 2.00 1.27 -0.17", "Te 3.44 0.02 1.81", "Te 3.61 -0.03 -1.90", "Mo 0.03 4.04 -0.03", "Te 1.79 3.11 1.79", "Te 1.79 3.24 -1.97", "Mo 5.27 0.99 0.01", "Mo -1.88 -5.11 -0.04", "Te -0.04 -6.10 1.75", "Te -0.01 -6.11 -1.76", "Mo -3.48 -2.04 -0.02", "Te -1.79 -3.09 1.80", "Te -1.91 -3.15 -1.98", "Te -3.43 -0.04 1.83", "Te -3.51 0.00 -1.82", "Mo 1.78 -5.06 0.01", "Mo -0.10 -2.38 -0.17", "Te 1.71 -2.99 1.81", "Te 1.84 -3.11 -1.90"], "top_of_the_path": ["Nb 0.01 -1.66 -3.21", "Mo -2.14 1.24 -0.04", "Te 0.00 0.03 -1.08", "Te -1.75 3.05 1.89", "Te -1.77 3.13 -1.91", "Mo 3.44 -1.96 -0.04", "Mo 2.13 1.25 -0.06", "Te 3.52 -0.02 1.86", "Te 3.59 -0.01 -1.93", "Mo 0.00 3.92 0.01", "Te 1.75 3.06 1.89", "Te 1.77 3.15 -1.91", "Mo 5.31 0.86 -0.01", "Mo -1.91 -5.05 -0.03", "Te 0.00 -6.08 1.67", "Te 0.00 -6.11 -1.71", "Mo -3.44 -1.96 -0.04", "Te -1.75 -3.02 1.80", "Te -1.96 -3.15 -2.01", "Te -3.53 -0.03 1.86", "Te -3.60 -0.01 -1.92", "Mo 1.92 -5.05 -0.03", "Mo 0.00 -2.51 -0.16", "Te 1.75 -3.03 1.80", "Te 1.96 -3.15 -2.01"]}, "notes_on_the_results": {"doubts": ["The top is a crossing of two electronic states, and not a smooth saddle. Other functionals would put that crossing elsewhere, so their single points there are probably too low."]}, "run_times": ["relaxation with r²SCAN+rVV10 in our DFT code (3 atoms): 9 s on 8 vCPUs (AMD EPYC).", "starting structures, relaxed by the learned potential PET-MAD-S 1.6 (62 atoms): 33 s on 4 vCPUs (AMD EPYC).", "r²SCAN+rVV10 relaxations in our DFT code, with searches for lower electronic states, 31 runs (62 to 63 atoms): 121 to 2,338 s each on 16 vCPUs (AMD EPYC, AMD EPYC 9755, Intel Xeon).", "a search for resting places and paths, by the learned potential PET-MAD-S 1.6 (63 atoms): 2,048 s on 8 vCPUs (AMD EPYC).", "r²SCAN+rVV10 climbing elastic band in our DFT code, with a search for lower electronic states at its top, 8 runs (63 atoms): 2,321 to 6,411 s each on 16 vCPUs (AMD EPYC, Intel Xeon).", "single points in our DFT code, with searches for lower electronic states, by r²SCAN+rVV10, rev-vdW-DF2, RPBE, 6 runs (1 to 63 atoms): 61 to 2,944 s each on 16 vCPUs (AMD EPYC, AMD EPYC 9755).", "HSE06+rVV10 single point in our DFT code, started from r²SCAN+rVV10's, with searches for lower electronic states, 4 runs (63 atoms): 45 to 100 s each on one H100.", "single points in our DFT code, with searches for lower electronic states, by r²SCAN+rVV10 (62 atoms): 536 s on 16 vCPUs (AMD EPYC 9755).", "HSE06+rVV10 single point in our DFT code, started from r²SCAN+rVV10's, with searches for lower electronic states, 2 runs (1 to 62 atoms): 25 to 49 s each on one H200.", "r²SCAN+rVV10 relaxation of the solid metal in our DFT code (1 atoms): 9 s on 8 vCPUs (AMD EPYC)."]}